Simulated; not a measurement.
{"formula": "Bi2SeSI2", "space_group": "Pm", "property": "effective masses", "method": {"name": "r²SCAN+rVV10 without spin–orbit coupling or phonons, as the bare bands' conductivity masses, averaged over each edge's carriers at 300 K", "program": "The DFT code and BoltzTraP2 26.3.1"}, "notes": ["The layers lie in the bc plane.", "A carrier's mass is the harmonic mean over directions.", "The distance to the next band is the least at one k-point, among the states within 0.1 eV of the edge.", "Spin–orbit coupling on its heavy atoms can change the masses markedly.", "Coordinates of k are in the reciprocal axes of the conventional cell.", "The remaining notes are on the crystal's structure and ground state.", "Without spin–orbit coupling, the gap in r²SCAN+rVV10 of a compound of Pb, Bi or Po can be far wider than the real one, as it is in PbTe and Bi₂Te₃.", "With spin–orbit coupling a gap in r²SCAN+rVV10 is usually too narrow, so it needn't be nearer the real one than the gap without."], "caution": "Some of these results are doubtful; see the notes after them.", "values": {"electron_mass_mₑ": 0.31, "electron_masses_by_direction_mₑ": {"along b": 0.2, "at 10° from c": 0.25, "at 10° from the normal to the bc plane": 1.3}, "electron_mass_within_layers_mₑ": 0.22, "electron_density_of_states_mass_mₑ": 0.38, "effective_density_of_conduction_states_at_300_K_per_cm3": 5.9e+18, "conduction_bottom_at": "zone-boundary point k = (0.5, 0, 0)", "distance_to_the_next_conduction_band_eV": 0.71, "hole_mass_mₑ": 1.5, "hole_masses_by_direction_mₑ": {"at 5° from [101]": 1.0, "along b": 1.7, "at 11° from [10−1]": 2.8}, "hole_mass_within_layers_mₑ": 1.5, "hole_density_of_states_mass_mₑ": 3.1, "effective_density_of_valence_states_at_300_K_per_cm3": 1.4e+20, "valence_top_at": "near k = (0, 0.1, 0.46)", "distance_to_the_next_valence_band_eV": 0.19}, "structure": {"cell": {"a": 6.788, "b": 4.186, "c": 7.468, "beta": 92.93}, "sites": [["Bi", "1a", 0, 0, 0], ["Bi", "1b", 0.0352, 0.5, 0.4392], ["Se", "1a", 0.2659, 0, 0.2984], ["S", "1b", 0.7983, 0.5, 0.1418], ["I", "1a", 0.7343, 0, 0.6118], ["I", "1b", 0.2989, 0.5, 0.8273]], "relaxed_in": "r²SCAN+rVV10", "starting_structure": "a calculated one from the Open Quantum Materials Database"}, "ground_state": {"method": "r²SCAN+rVV10", "program": "dft", "energy_above_hull_meV_per_atom": 22, "magnetic_order": "none"}, "notes_on_the_results": {"on_the_method": {"known_error": "Spin–orbit coupling takes much of this crystal's gap, so these masses can be far off, which our tests don't cover."}}, "run_times": {"this_property": ["r²SCAN+rVV10 single point with band energies, 3 runs (6 atoms, 48 k-points): from 9 s (bands at 14 k-points) to 15 s (bands at 78 k-points) on 4 vCPUs (AMD EPYC), summing to 35 s.", "r²SCAN+rVV10 single point with band energies, 4 runs (6 atoms, 48 k-points): from 10 s (bands at 285 k-points) to 19 s (bands at 320 k-points) on 16 vCPUs, summing to 61 s.", "BoltzTraP2, band interpolation and Boltzmann transport (6 atoms, 3 bands, 603 irreducible k-points): 29 s on 4 vCPUs (Intel Xeon).", "Together these used 21 vCPU-minutes."]}}